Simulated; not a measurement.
{"formula": "CaMgSc4O8", "space_group": "R3m", "property": "relaxed structure and formation energy", "method": {"name": "r²SCAN", "program": "dft", "known_error": "On oxides and halides in our tests, it missed measured formation enthalpies by 0.07 eV per atom and volumes by 1% on average. Its competing phases and elements may have used one too. Put on one zero, their energies agreed within 0.13 meV per atom in nine of ten, but about one magnetic run in fifty ended in another state."}, "notes": ["A learned potential took the relaxation's first steps, and DFT finished it. No distortion of lower symmetry was looked for, except any that an order of spins or orbitals brings, so the crystal may be unstable against one.", "The hull is built from a list of measured and predicted phases of these elements, in the same method. Most of those were relaxed by a learned potential and then loosely by DFT, which in a few left the potential's cell as it was.", "In our tests the cohesive energies of 22 transition metals missed by 0.4 eV per atom on average, and a compound carries its elements' errors in proportion.", "A label such as Sc1 counts that element's sites, in the structure's order.", "Our list of phases has no other structure of this formula, so none was compared.", "The gap in r²SCAN is typically 20 to 30% too narrow, by our tests."], "structure": {"cell": {"a": 6.263, "c": 15.545}, "sites": [["Ca", "3a", 0, 0, 0], ["Mg", "3a", 0, 0, 0.3803], ["Sc", "3a", 0, 0, 0.6207], ["Sc", "9b", 0.1692, 0.8308, 0.832], ["O", "3a", 0, 0, 0.2423], ["O", "3a", 0, 0, 0.7562], ["O", "9b", 0.1599, 0.8401, 0.0936], ["O", "9b", 0.1717, 0.8283, 0.5741]], "relaxed_in": "r²SCAN", "before_relaxation": {"source": "a calculated one from the Alexandria database", "space_group": "R3m", "cell": {"a": 6.317, "c": 15.672}, "sites": [["Ca", "3a", 0, 0, 0], ["Mg", "3a", 0, 0, 0.3807], ["Sc", "3a", 0, 0, 0.6208], ["Sc", "9b", 0.1694, 0.8306, 0.832], ["O", "3a", 0, 0, 0.2423], ["O", "3a", 0, 0, 0.7561], ["O", "9b", 0.1597, 0.8403, 0.0938], ["O", "9b", 0.1714, 0.8286, 0.5744]]}}, "values": {"formation_energy_eV_per_atom": -3.549, "energy_above_hull_meV_per_atom": 99, "cohesive_energy_eV_per_atom": 6.59, "band_gap_eV": 4.38, "gap_is_direct": true, "least_direct_gap_eV": 4.38, "density_g_per_cm3": 3.51, "volume_Å3_per_atom": 12.57, "magnetic_order": "none", "dimensions_of_bonding": 3, "is_polar": true, "nearest_neighbours_Å": {"Sc–O": 2.0, "Mg–O": 2.02, "Ca–O": 2.26}, "neighbours": {"Ca": "6 O (3 at 2.26 and 3 at 2.27 Å) [CaO₆ octahedron, angles 83 to 96°]", "Mg": "4 O (3 at 2.02 and 1 at 2.15 Å) [MgO₄ tetrahedron]", "Sc1": "4 O (3 at 2.00 and 1 at 2.11 Å) [ScO₄ tetrahedron]", "Sc2": "6 O (2 at 2.08, 3 at 2.15 and 1 at 2.18 Å) [ScO₆ octahedron, angles 85 to 95°]", "O1": "3 Sc at 2.15 Å and 1 Mg at 2.15 Å", "O2": "4 Sc (1 at 2.11 and 3 at 2.18 Å)", "O3": "1 Mg at 2.02 Å, 2 Sc at 2.08 Å and 1 Ca at 2.26 Å", "O4": "3 Sc (1 at 2.00 and 2 at 2.15 Å) and 1 Ca at 2.27 Å"}, "shortest_distances_of_other_pairs_Å": {"Sc–Sc": 3.08, "Ca–Sc": 3.13, "Mg–Sc": 3.63, "Ca–Mg": 3.69}, "lowest_mixture_of_other_formulas": [{"formula": "CaSc2O4", "space_group": "Pnma", "share_of_atoms": 0.5, "formation_energy_eV_per_atom": -3.692, "structure_is_from": "the Materials Project"}, {"formula": "Sc2O3", "space_group": "Ia-3", "share_of_atoms": 0.357, "formation_energy_eV_per_atom": -3.857, "structure_is_from": "the Materials Project"}, {"formula": "MgO", "space_group": "Fm-3m", "share_of_atoms": 0.143, "formation_energy_eV_per_atom": -2.973, "structure_is_from": "the Materials Project"}], "energy_above_that_mixture_meV_per_atom": 99}, "notes_on_the_results": {"notes": ["Through its 6 O, Ca shares edges with 6 Sc, and corners with 3 Mg and 3 Sc. Through its 4 O, Mg shares corners with 3 Ca and 9 Sc. Through its 4 O, Sc1 shares corners with 3 Ca and 9 Sc (Sc–O–Sc 123 to 124°). Through its 6 O, Sc2 shares edges with 2 Ca and 4 Sc, and corners with 3 Mg and 3 Sc (Sc–O–Sc 123 to 124°).", "The formation energy is relative to fcc Ca, hcp Mg, hcp Sc (ferromagnetic in r²SCAN, unlike the real metal; the moments lower that metal by about 40 meV per Sc atom) and O₂ molecules.", "No moments survive from a start with parallel spins.", "The band gap is direct, at Γ."]}, "run_times": {"relaxation_and_ground_state": ["The learned potential PET-MAD, first guess at the structure, which DFT may not use (14 atoms): 20 s on 4 vCPUs (AMD EPYC).", "r²SCAN single point, 2 runs (14 atoms): 12 s (6×6×6 k-mesh) and 15 s (4×4×4 k-mesh, spin-polarised) on 4 vCPUs (AMD EPYC).", "r²SCAN relaxation (14 atoms, 4×4×4 k-mesh, 4 steps): 13 s on 4 vCPUs (AMD EPYC).", "r²SCAN single point with band energies, 2 runs (14 atoms, 4×4×4 k-mesh): 12 s (bands at 14 k-points) and 23 s (bands at 60 k-points) on 4 vCPUs (AMD EPYC).", "Together these used 6.3 vCPU-minutes."]}}